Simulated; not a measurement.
{"material": "amorphous Ge₃₅Si₂₆Se₃₉", "nominal_atomic_percent": {"Ge": 35.0, "Se": 39.0, "Si": 26.0}, "how_its_cells_were_made": "A learned potential (a NEP) cooled 6 melts of about 100 atoms (starting temperature 1200 K) at 0.7 K/ps, under 0.3 GPa, and another, PET-MAD, annealed them. VASP, in r²SCAN+rVV10 without spin, then relaxed each glass's atoms and volume at 0 K. The melts were cooled under a load, which was chosen to bring six trial glasses near their measured densities. So fast a quench leaves more disorder than a real glass has, and the composition may really crystallise or unmix.", "cell": "Number 6 of 6. One cell's values scatter about the glass's.", "atoms_in_the_cell": {"Ge": 35, "Se": 39, "Si": 26}, "structure": {"method": "A learned potential's quench, last relaxed in r²SCAN+rVV10 by our DFT code.", "cubic_cell_side_angstrom": 13.778, "positions_angstrom": {"Ge": [[7.76, 8.24, 12.54], [10.07, 3.0, 10.78], [11.54, 4.98, 1.34], [1.98, 7.19, 1.51], [5.77, 6.38, 2.35], [0.12, 13.75, 7.52], [5.51, 8.68, 13.33], [5.77, 8.79, 3.32], [11.88, 8.76, 10.87], [10.21, 5.24, 11.7], [2.01, 8.73, 11.11], [5.22, 3.13, 12.76], [0.15, 9.88, 9.93], [0.31, 12.22, 10.76], [10.58, 6.86, 9.87], [6.38, 2.22, 1.01], [13.67, 9.48, 7.51], [9.36, 9.9, 13.49], [8.06, 11.63, 0.96], [0.9, 10.43, 0.39], [3.87, 6.08, 6.31], [7.51, 0.18, 13.68], [1.66, 12.31, 12.81], [11.14, 6.79, 7.45], [5.93, 10.36, 1.28], [10.38, 10.61, 11.38], [1.11, 7.49, 6.34], [11.67, 12.69, 11.17], [12.25, 5.52, 12.91], [7.9, 5.77, 1.28], [12.28, 3.26, 9.47], [4.25, 6.88, 0.51], [13.54, 12.72, 3.26], [9.62, 1.51, 12.79], [0.62, 4.73, 11.95]], "Se": [[6.95, 0.07, 11.34], [2.15, 6.95, 9.54], [11.33, 9.11, 7.07], [13.39, 4.92, 2.8], [10.45, 13.51, 9.3], [13.11, 5.54, 6.63], [11.97, 11.88, 4.97], [2.81, 5.03, 4.36], [4.38, 11.51, 7.64], [13.56, 2.37, 11.52], [2.59, 3.56, 9.07], [2.7, 9.91, 1.99], [2.05, 0.72, 0.02], [4.82, 2.47, 2.86], [7.97, 3.29, 9.66], [4.82, 1.14, 7.33], [5.35, 12.5, 4.14], [9.18, 6.05, 6.29], [7.87, 12.71, 6.51], [8.32, 7.21, 9.08], [12.49, 10.98, 1.16], [8.65, 10.89, 9.77], [4.03, 8.8, 5.1], [5.42, 9.18, 9.6], [10.8, 8.29, 2.96], [12.6, 1.24, 3.0], [1.92, 11.84, 5.09], [11.42, 0.03, 13.26], [9.04, 12.47, 2.99], [1.8, 4.39, 0.33], [8.54, 3.19, 4.14], [5.39, 5.69, 9.94], [4.7, 12.34, 0.63], [0.25, 8.49, 4.25], [5.98, 4.87, 5.83], [10.8, 1.64, 6.42], [0.87, 1.74, 6.07], [10.26, 2.77, 1.09], [7.59, 9.41, 4.75]], "Si": [[4.26, 9.59, 11.52], [12.26, 4.41, 4.72], [11.29, 9.03, 0.83], [4.72, 13.56, 11.06], [7.49, 11.7, 4.49], [3.71, 4.97, 12.97], [9.88, 6.27, 2.47], [11.98, 1.13, 8.33], [5.59, 12.97, 6.39], [12.62, 2.11, 5.08], [13.74, 11.63, 6.34], [3.93, 13.39, 8.84], [3.92, 11.77, 12.3], [8.21, 3.5, 1.89], [2.1, 9.73, 4.17], [7.58, 8.97, 10.3], [12.53, 7.86, 13.0], [9.96, 5.0, 4.44], [3.23, 5.22, 10.61], [6.71, 4.36, 11.26], [1.62, 13.71, 9.33], [1.03, 8.21, 13.25], [8.09, 5.86, 12.65], [4.98, 4.6, 3.82], [1.84, 1.96, 10.49], [3.48, 1.5, 12.11]]}}, "density": {"method": "The volume that VASP's r²SCAN+rVV10 gave after the learned potential's quench.", "known_error": "It was about 4% under the measured density in 32 chalcogenide glasses and films.", "g_per_cm3": 4.03}, "thermal_conductivity": {"method": "Calculated by the harmonic theory of Allen and Feldman, in r²SCAN+rVV10 without spin, by our plane-wave PAW DFT code. That relaxed the cell's atoms again at its volume, to 0.003 eV/Å, and found its force constants by perturbation theory, at 300 eV and Γ. They were interpolated to 4×4×4 wavevectors, with the long-ranged forces of the Born charges. A mode's diffusivity sums its couplings to the others by the heat flux, and we gave that sum's delta function a Gaussian's standard deviation of 0.56 meV, which is four spacings of the lower half of the modes. The modes have Bose–Einstein statistics, and the structure is frozen at every temperature. Anharmonicity, the long free paths of sound waves, any electrons' heat and a film's interfaces are left out.", "known_error": "It usually reads low, and it failed its check on changes. For about 35 chalcogenide glasses and films at room temperature, it gave a median of about 0.75 of the measured value, and 0.6 to 1.15 for eight in ten. Most bulk selenides read about 0.7, as did Ge₂Sb₂Te₅, the best-measured film, while one laboratory's films and two Te-rich glasses mostly read high. It followed the changes among bulk Ge–Ga–Se glasses, but among like tellurides it did worse than assuming none. Other temperatures are unchecked, and many such glasses soften or crystallise below 600 K.", "at_300_k_w_per_m_k": 0.219, "along_x_y_and_z_at_300_k_w_per_m_k": [0.223, 0.242, 0.193], "by_temperature_w_per_m_k": {"100 K": 0.185, "150 K": 0.203, "200 K": 0.212, "250 K": 0.216, "300 K": 0.219, "400 K": 0.222, "500 K": 0.223, "600 K": 0.224}}, "dielectric_response": {"method": "Perturbation theory in r²SCAN+rVV10 by our DFT code, on one shifted k-point, with the ions' part from the harmonic modes at Γ. One soft mode can dominate that part in a cell.", "known_error": "These weren't checked against measurements, and defect levels in a quenched cell's gap can inflate them. In 99 chalcogenide cells the electronic constant was a median 6% above that of a method in VASP, and the static one 9%. In this cell, the program warned that the k-points may be too few for this response.", "electronic_dielectric_constant": 9.58, "static_dielectric_constant": 13.2, "mean_born_charges_e": {"Ge": 0.83, "Se": -1.57, "Si": 1.25}}, "run_times": ["r²SCAN+rVV10 relaxation, perturbation theory with a field and Allen–Feldman sums in our DFT code (100 atoms): 724 s on 16 vCPUs (AMD EPYC)."]}